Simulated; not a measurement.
{"formula": "K2CdO2", "space_group": "Pbcn", "property": "band gap under pressure", "method": {"name": "r²SCAN, from cells of slightly less and more volume with the shape and atoms relaxed, at 0 K", "program": "dft", "known_error": "In our tests of r²SCAN on nine mostly stiff crystals without moments, the gap's dE/d ln V was on average 1.0 eV from the measured one and its dE/dP 7 meV per GPa, though a soft crystal's error per GPa can be many times that."}, "notes": ["The remaining notes are on the crystal's structure and ground state.", "The gap of an oxide of Zn, Cd, In or tetravalent Sn in r²SCAN is often half the real one."], "caution": "The crystal's structure or ground state is in some doubt; see the notes after the results.", "values": {"gap_slope_with_pressure_meV_per_GPa": 52.9, "gap_slope_with_log_volume_eV": -2.43, "least_direct_gap_slope_with_log_volume_eV": -2.69, "hydrostatic_bulk_modulus_GPa": 46.0}, "structure": {"cell": {"a": 9.974, "b": 6.173, "c": 6.196}, "sites": [["K", "8d", 0.1554, 0.102, 0.1087], ["Cd", "4c", 0, 0.5388, 0.25], ["O", "8d", 0.0992, 0.3003, 0.4794]], "relaxed_in": "r²SCAN", "starting_structure": "a measured one from the Crystallography Open Database"}, "ground_state": {"method": "r²SCAN", "program": "dft", "energy_above_hull_meV_per_atom": 0, "band_gap_eV": 1.83, "magnetic_order": "none"}, "notes_on_the_results": {"notes": ["With 2% less and more volume (steps of 0.02 in ln V), and the shape and atoms relaxed, the pressure changes by +0.96 and −0.88 GPa, which is a bulk modulus of 46.0 GPa. Each 1% of volume changes a by 0.46%, b by 0.36% and c by 0.19%.", "The r²SCAN gap changes by +49 meV when squeezed and by −48 meV when stretched, so dE/d ln V is −2.43 eV and dE/dP is 52.9 meV per GPa.", "The least direct gap changes by +54 meV when squeezed and by −53 meV when stretched, so its dE/d ln V is −2.69 eV and its dE/dP is 58.6 meV per GPa.", "The remaining notes are on the crystal's structure and ground state.", "Learned potentials relaxed some other structures of this formula and put them higher, and DFT didn't calculate them, so one may still be lower."]}, "run_times": {"this_property": ["r²SCAN relaxation in a fixed cell, 6 runs (20 atoms, 100 k-points): from 13 s (3 steps) to 21 s (4 steps) on 16 vCPUs (AMD EPYC), summing to 1.7 min.", "r²SCAN single point with band energies, 3 runs (20 atoms, 24 k-points, bands at 74 k-points): 10 to 13 s each on 16 vCPUs (AMD EPYC), summing to 36 s.", "Together these used 36 vCPU-minutes."]}}